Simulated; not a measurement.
{"formula": "KLiSO4", "space_group": "Pna2_1", "property": "electric field gradients and quadrupole couplings", "method": {"name": "r²SCAN", "program": "dft", "known_error": "In our tests on 74 crystals, 83 quadrupole couplings of various elements lay typically 10% from the measured ones, and within 25% four times in five, though small ones can be far off."}, "notes": ["The gradients are for atoms at rest. Vzz is the tensor's principal value of largest size. A coupling is the size of eQVzz/h, for the isotope's tabulated quadrupole moment Q (Stone, IAEA, INDC(NDS)-0833, 2021). A site's number counts its element's sites in the structure's order.", "The remaining notes are on the crystal's structure and ground state.", "The gap in r²SCAN is typically 20 to 30% too narrow, by our tests."], "caution": "Some of these results are doubtful; see the notes after them.", "values": {"sites": {"K": {"Vzz_1e21_V_per_m2": -1.29, "asymmetry": 0.83, "isotope": "39K", "quadrupole_coupling_size_MHz": 1.88, "highest_NQR_line_MHz": 1.04}, "Li": {"Vzz_1e21_V_per_m2": 0.062, "asymmetry": 0.12, "Vzz_axis": "at 16° to its shortest bond (to O)", "isotope": "7Li", "quadrupole_coupling_size_MHz": 0.06, "highest_NQR_line_MHz": 0.03}, "S": {"Vzz_1e21_V_per_m2": 0.174, "asymmetry": 0.66, "isotope": "33S", "quadrupole_coupling_size_MHz": 0.292, "highest_NQR_line_MHz": 0.156}, "O1": {"Vzz_1e21_V_per_m2": 13.4, "asymmetry": 0.04, "isotope": "17O", "quadrupole_coupling_size_MHz": 8.28, "highest_NQR_line_MHz": 2.48}, "O2": {"Vzz_1e21_V_per_m2": 13.5, "asymmetry": 0.05, "isotope": "17O", "quadrupole_coupling_size_MHz": 8.36, "highest_NQR_line_MHz": 2.51}, "O3": {"Vzz_1e21_V_per_m2": 13.6, "asymmetry": 0.02, "isotope": "17O", "quadrupole_coupling_size_MHz": 8.39, "highest_NQR_line_MHz": 2.52}, "O4": {"Vzz_1e21_V_per_m2": 13.5, "asymmetry": 0.04, "isotope": "17O", "quadrupole_coupling_size_MHz": 8.35, "highest_NQR_line_MHz": 2.5}}}, "structure": {"cell": {"a": 8.421, "b": 8.914, "c": 5.204}, "sites": [["K", "4a", 0.0029, 0.2415, 0], ["Li", "4a", 0.1928, 0.5853, -0.0052], ["S", "4a", 0.2076, 0.4206, 0.4951], ["O", "4a", 0.0327, 0.4176, 0.5082], ["O", "4a", 0.2361, 0.7818, 0.8683], ["O", "4a", 0.2603, 0.5524, 0.3432], ["O", "4a", 0.2729, 0.4315, 0.7592]], "relaxed_in": "r²SCAN", "starting_structure": "a calculated one from the Materials Project"}, "ground_state": {"method": "r²SCAN", "program": "dft", "energy_above_hull_meV_per_atom": 0, "magnetic_order": "none"}, "notes_on_the_results": {"notes": ["Among the atoms of Li, Vzz lies along 4 different directions.", "Where the asymmetry is near 1, Vzz's sign and axis say little.", "The remaining notes are on the crystal's structure and ground state.", "The crystal's relaxation moved far from the starting structure."]}, "run_times": {"this_property": ["r²SCAN single point with electric field gradients (28 atoms, 90 k-points): 12 s on 16 vCPUs (AMD EPYC)."]}}